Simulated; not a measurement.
{"material": "P-3m1 PtTe₂(0001) on I4/mcm TiSb₂(112)", "family": "joints between two conductors", "design": {"substrate": "TiSb2", "film": "PtTe2", "fit": 1}, "method": "One abrupt interface between two stoichiometric slabs in vacuum, at 0 K, with the film strained to the substrate. Indices are on the axes of each space group's standard setting. Each crystal was relaxed beforehand in r²SCAN+rVV10 in VASP. The learned potential PET-MAD ranked its faces and endings, and with D3 chose the arrangement, and but for magnetic metals and some other magnets set the film's thinning and inner displacements and each slab's far face, which DFT holds as they are. r²SCAN+rVV10 in our DFT code (PAW, 480 eV, dipole correction) relaxed up to 6 Å on each side of the interface, and the same atoms of each slab alone, for up to three pairs of endings. The values are those of the pair with the highest work of separation less the cost of its two cuts, which is the potential's less what the bare slabs gain in DFT.", "check_against_measurements": {"summary": "The works were compared with published values for 30 pairs. The 6 pairs of solid elements, whose values rest on estimated surface energies, were 0.27 J/m² off (root mean square), but the 24 of a metal on a carbide, nitride or boride, mostly measured as liquid drops and then raised by 28% (the median by which the solid metals' calculated surface energies exceed their liquids' measured surface tensions), were 1.3 J/m² too high on average, and their differences hardly beat predicting none (1.15 against 1.26 J/m²). The work functions of 41 faces, nearly all of elements, were 0.31 eV off, and 0.11 eV too low on average. Works between other compounds, and the distance, are unchecked. About a fifth of the library was added after this comparison: most of its magnets, ordered alloys and semimetals, every crystal of over 24 atoms, and those with Pr, Nd or a noble gas.", "properties": {"work of separation": {"bar": "missed, with an error in a change of 1.18 J/m², against a bar of 0.45 and 1.44 for predicting no change", "least_change_taken_as_resolved": "1.45 J/m²"}, "contact potential": {"bar": "missed, with an error in a change of 0.41 eV, against a bar of 0.30 and 0.82 for predicting no change", "least_change_taken_as_resolved": "0.45 eV"}}}, "warnings": ["Nothing tests how far the two crystals would react in time, or whether this interface could be grown. Other faces, endings or oxygen contents can give very different values."], "substrate": {"formula": "TiSb2", "space_group": "I4/mcm", "lattice_lengths_A": [6.677, 6.677, 5.785], "face": "(112)", "cells_in_the_ending": 1, "outer_planes_before_relaxing": "Sb, Ti₂Sb₂ at 0.7 Å, Sb at 1.5 Å, Sb at 2.5 Å", "on_the_relaxed_bare_face": "each element's outermost atom lies at a depth of 0.0 Å for Sb and 0.9 Å for Ti", "bare_work_function_eV": 4.54}, "film": {"formula": "PtTe2", "space_group": "P-3m1", "lattice_lengths_A": [4.042, 4.042, 5.304], "face": "(0001)", "cells_in_the_ending": 1, "outer_planes_before_relaxing": "Te, Pt at 1.4 Å, Te at 2.7 Å", "on_the_relaxed_bare_face": "each element's outermost atom lies at a depth of 0.0 Å for Te and 1.3 Å for Pt", "note": "The lattice lengths are the unstrained crystal's, and the bare levels the strained film's.", "bare_work_function_eV": 4.54}, "fit": "7 cells of PtTe₂(0001) on 2 of TiSb₂(112), with [1-540] along [1-31], in 104.6 Å² and 123 atoms; the film is strained by +3.5% and +1.9% in the plane and −4.0% along its normal", "values": {"work_of_separation_J_per_m2": 0.75, "shortest_distance_across_A": 2.82, "contact_potential_eV": -0.0}, "standard_errors": {}, "definitions": {"work_of_separation_J_per_m2": "The energy to part the interface into two relaxed slabs, with the film still strained.", "shortest_distance_across_A": "The shortest distance between an atom of the substrate and one of the film.", "contact_potential_eV": "The film's work function less the substrate's, on the bare faces that join."}, "search": ["the learned potential PET-MAD, with D3's dispersion, relaxed 64 placings of 3 pairs of endings, and has a work of separation of 0.91 J/m² for this one", "TiSb₂ ends, before relaxing and in one cell of its face, in Sb, Ti₂Sb₂ at 0.7 Å, Sb at 1.5 Å, Sb at 2.5 Å", "PtTe₂ ends, before relaxing and in one cell of its face, in Te, Pt at 1.4 Å, Te at 2.7 Å"], "other_endings": ["in the same DFT with TiSb₂ ending in TiSb, Sb at 0.7 Å, Sb at 1.7 Å, Ti₂Sb₂ at 2.5 Å (the cut goes through a plane of Ti₂Sb₂, and leaves it partly filled, with TiSb), which ranks 0.18 J/m² behind: contact potential +0.26 eV and work of separation 0.58 J/m², with a bare work function of 4.28 eV for TiSb₂ and Te–Ti nearest across (its joined cell's furthest atom, of Sb, moved 0.73 Å)", "in the same DFT with TiSb₂ ending in Sb, Sb at 1.0 Å, Ti₂Sb₂ at 1.7 Å, Sb at 2.5 Å, which ranks 0.27 J/m² behind: contact potential +0.01 eV and work of separation 0.54 J/m², with a bare work function of 4.53 eV for TiSb₂ and Te–Sb nearest across (its joined cell's furthest atom, of Sb, moved 0.58 Å)"], "bonding": "shortest distance across 2.82 Å (Te–Ti, the film's atom first); contacts within 1.17 times their covalent radii and 0.7 Å of both atoms' shortest: Te–Ti 3.8 per nm² at 2.82–3.14 Å, Te–Sb 3.8 per nm² at 2.86–3.23 Å", "structure": {"cell_A": [[5.537, 9.443, 0.0], [-5.537, 9.443, 0.0], [0.0, 0.0, 40.32]], "symbols": "Sb Ti Ti Sb Sb Sb Sb Ti Ti Sb Sb Sb Sb Ti Ti Sb Sb Sb Sb Ti Ti Sb Sb Sb Sb Ti Ti Sb Sb Sb Sb Ti Ti Sb Sb Sb Sb Ti Ti Sb Sb Sb Sb Ti Ti Sb Sb Sb Sb Ti Ti Sb Sb Sb Sb Ti Ti Sb Sb Sb Te Pt Te Te Pt Te Te Pt Te Te Pt Te Te Pt Te Te Pt Te Te Pt Te Te Pt Te Te Pt Te Te Pt Te Te Pt Te Te Pt Te Te Pt Te Te Pt Te Te Pt Te Te Pt Te Te Pt Te Te Pt Te Te Pt Te Te Pt Te Te Pt Te", "substrate_atoms": 60, "positions_from_the_learned_potential_A": [[-2.25, 11.81, 6.95], [-1.24, 14.2, 7.87], [-1.25, 9.41, 7.87], [1.45, 5.62, 7.59], [1.45, 8.54, 7.59], [0.39, 2.36, 8.31], [-1.24, 16.53, 9.44], [-5.28, 9.46, 10.2], [0.25, 4.7, 10.21], [-2.53, 10.36, 10.2], [-2.53, 13.24, 10.2], [1.8, 7.08, 10.91], [0.23, 2.36, 11.91], [1.76, 4.72, 12.66], [-3.78, 9.44, 12.66], [-1.01, 15.09, 12.66], [4.53, 8.52, 12.66], [-2.24, 11.81, 13.39], [1.75, 7.08, 14.43], [-2.25, 9.48, 15.08], [-2.25, 14.14, 15.11], [0.5, 0.91, 15.15], [0.5, 3.84, 15.11], [-0.75, 16.52, 16.01], [-2.31, 11.81, 16.96], [-0.75, 14.13, 17.59], [-0.79, 9.42, 17.54], [2.0, 5.58, 17.7], [1.99, 8.48, 17.62], [0.54, 2.4, 18.07], [3.29, 11.81, 6.95], [-1.24, 4.76, 7.87], [4.29, 9.41, 7.87], [1.45, 15.06, 7.59], [-4.09, 8.54, 7.59], [0.39, 11.8, 8.31], [-1.24, 7.08, 9.44], [0.26, 9.46, 10.2], [0.25, 14.15, 10.21], [3.01, 10.36, 10.2], [3.0, 13.24, 10.2], [-3.74, 7.08, 10.91], [0.23, 11.81, 11.91], [1.76, 14.16, 12.66], [1.76, 9.44, 12.66], [-1.01, 5.65, 12.66], [-1.01, 8.52, 12.66], [3.3, 11.8, 13.4], [-3.81, 7.1, 14.44], [3.3, 9.44, 15.13], [-2.27, 4.73, 15.11], [0.51, 10.35, 15.13], [0.5, 13.24, 15.12], [-0.74, 7.09, 15.94], [3.2, 11.82, 16.84], [-0.83, 4.77, 17.53], [4.75, 9.41, 17.68], [1.96, 15.12, 17.6], [-3.51, 8.56, 17.55], [0.64, 11.71, 18.14], [-2.78, 14.07, 33.37], [-1.2, 15.86, 32.05], [-0.4, 13.61, 30.74], [-2.74, 14.05, 28.17], [-1.16, 15.85, 26.87], [-0.36, 13.59, 25.56], [-2.6, 14.02, 23.17], [-1.15, 15.87, 21.79], [-0.39, 13.64, 20.37], [0.38, 11.37, 33.37], [1.97, 13.17, 32.05], [2.77, 10.91, 30.74], [0.42, 11.35, 28.17], [2.01, 13.15, 26.87], [2.8, 10.9, 25.56], [0.53, 11.39, 23.02], [2.08, 13.14, 21.61], [2.84, 10.8, 20.36], [-3.58, 10.02, 33.37], [-1.99, 11.82, 32.05], [-1.19, 9.56, 30.74], [-3.53, 10.0, 28.17], [-1.95, 11.8, 26.87], [-1.15, 9.55, 25.56], [-3.42, 9.89, 23.06], [-1.84, 11.76, 21.76], [-1.08, 9.49, 20.31], [-0.41, 7.32, 33.37], [1.18, 9.12, 32.05], [1.97, 6.87, 30.74], [-0.37, 7.3, 28.17], [1.22, 9.1, 26.87], [2.01, 6.85, 25.56], [-0.4, 7.31, 23.02], [1.25, 9.09, 21.77], [2.03, 6.8, 20.58], [1.17, 15.42, 33.37], [-2.78, 7.77, 32.05], [-1.98, 5.52, 30.74], [1.21, 15.4, 28.17], [-2.74, 7.75, 26.87], [-1.94, 5.5, 25.56], [1.29, 15.41, 22.94], [-2.7, 7.73, 21.56], [-1.79, 5.39, 20.18], [-1.2, 3.28, 33.37], [0.39, 5.07, 32.05], [1.18, 2.82, 30.74], [-1.16, 3.26, 28.17], [0.42, 5.05, 26.87], [1.22, 2.8, 25.56], [-1.21, 3.26, 23.08], [0.46, 5.05, 21.87], [1.29, 2.78, 20.76], [3.54, 8.67, 33.37], [-0.4, 1.02, 32.05], [0.39, 17.66, 30.74], [3.59, 8.65, 28.17], [-0.37, 1.01, 26.87], [0.43, 17.64, 25.56], [3.6, 8.67, 23.13], [-0.35, 0.98, 21.86], [0.27, 17.7, 20.33]], "relaxed_positions_A": [[-2.25, 11.81, 6.95], [-1.24, 14.2, 7.87], [-1.25, 9.41, 7.87], [1.45, 5.62, 7.59], [1.45, 8.54, 7.59], [0.39, 2.36, 8.31], [-1.24, 16.53, 9.44], [-5.28, 9.46, 10.2], [0.25, 4.7, 10.21], [-2.53, 10.36, 10.2], [-2.53, 13.24, 10.2], [1.8, 7.08, 10.91], [0.23, 2.36, 11.91], [1.76, 4.72, 12.66], [-3.78, 9.44, 12.66], [-1.01, 15.09, 12.66], [4.53, 8.52, 12.66], [-2.24, 11.8, 13.39], [1.72, 7.07, 14.41], [-2.28, 9.48, 15.08], [-2.28, 14.11, 15.11], [0.48, 0.91, 15.12], [0.47, 3.82, 15.1], [-0.78, 16.5, 15.97], [-2.31, 11.78, 16.98], [-0.79, 14.14, 17.59], [-0.78, 9.36, 17.56], [2.02, 5.56, 17.7], [2.04, 8.48, 17.68], [0.5, 2.37, 18.07], [3.29, 11.81, 6.95], [-1.24, 4.76, 7.87], [4.29, 9.41, 7.87], [1.45, 15.06, 7.59], [-4.09, 8.54, 7.59], [0.39, 11.8, 8.31], [-1.24, 7.08, 9.44], [0.26, 9.46, 10.2], [0.25, 14.15, 10.21], [3.01, 10.36, 10.2], [3.0, 13.24, 10.2], [-3.74, 7.08, 10.91], [0.23, 11.81, 11.91], [1.76, 14.16, 12.66], [1.76, 9.44, 12.66], [-1.01, 5.65, 12.66], [-1.01, 8.52, 12.66], [3.3, 11.8, 13.4], [-3.84, 7.09, 14.42], [3.26, 9.44, 15.12], [-2.3, 4.72, 15.11], [0.5, 10.34, 15.12], [0.48, 13.23, 15.12], [-0.76, 7.08, 15.92], [3.18, 11.8, 16.85], [-0.84, 4.78, 17.54], [4.73, 9.37, 17.62], [1.92, 15.11, 17.58], [-3.51, 8.56, 17.56], [0.61, 11.71, 18.16], [-2.81, 14.12, 33.44], [-1.22, 15.91, 32.12], [-0.43, 13.66, 30.81], [-2.77, 14.1, 28.24], [-1.19, 15.9, 26.94], [-0.39, 13.64, 25.63], [-2.63, 14.07, 23.23], [-1.17, 15.92, 21.87], [-0.43, 13.7, 20.41], [0.35, 11.42, 33.44], [1.94, 13.22, 32.12], [2.74, 10.96, 30.81], [0.39, 11.4, 28.24], [1.98, 13.2, 26.94], [2.77, 10.95, 25.63], [0.5, 11.43, 23.09], [2.05, 13.2, 21.69], [2.82, 10.89, 20.45], [-3.6, 10.07, 33.44], [-2.01, 11.87, 32.12], [-1.22, 9.61, 30.81], [-3.56, 10.05, 28.24], [-1.98, 11.85, 26.94], [-1.18, 9.6, 25.63], [-3.43, 9.96, 23.12], [-1.86, 11.82, 21.84], [-1.1, 9.53, 20.36], [-0.44, 7.37, 33.44], [1.15, 9.17, 32.12], [1.95, 6.92, 30.81], [-0.4, 7.35, 28.24], [1.19, 9.15, 26.94], [1.98, 6.9, 25.63], [-0.41, 7.35, 23.08], [1.24, 9.15, 21.84], [2.03, 6.87, 20.63], [1.14, 15.47, 33.44], [-2.81, 7.82, 32.12], [-2.01, 5.57, 30.81], [1.18, 15.45, 28.24], [-2.77, 7.8, 26.94], [-1.97, 5.55, 25.63], [1.26, 15.47, 22.99], [-2.72, 7.79, 21.64], [-1.77, 5.44, 20.22], [-1.23, 3.33, 33.44], [0.36, 5.12, 32.12], [1.15, 2.87, 30.81], [-1.19, 3.31, 28.24], [0.4, 5.1, 26.94], [1.19, 2.85, 25.63], [-1.22, 3.33, 23.14], [0.45, 5.1, 21.93], [1.27, 2.83, 20.78], [3.52, 8.72, 33.44], [-0.43, 1.08, 32.12], [0.36, 17.71, 30.81], [3.56, 8.7, 28.24], [-0.4, 1.06, 26.94], [0.4, 17.69, 25.63], [3.57, 8.73, 23.19], [-0.38, 1.05, 21.92], [0.22, 17.76, 20.4]], "largest_force_eV_per_A": 0.018}, "run_times": ["structure search with the learned potential PET-MAD and D3 (123 atoms): 202 s on 16 vCPUs (AMD EPYC).", "r²SCAN+rVV10 relaxation of a slab in our DFT code, 7 runs (60 to 123 atoms): 103 to 612 s each on 16 vCPUs (AMD EPYC, Intel Xeon).", "r²SCAN+rVV10 single point of a slab in our DFT code, 7 runs (60 to 123 atoms): 75 to 771 s each on 16 vCPUs (Intel Xeon)."]}